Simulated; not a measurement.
{"formula": "C10H12O4", "space_group": "P2_1/c", "property": "band gap", "method": {"name": "HSE06, without phonons or spin–orbit coupling, but for the values that name the coupling", "program": "dft", "known_error": "In our tests on crystals of molecules or rare-gas atoms, HSE06's gap was 2 to 4.6 eV narrower than our G₀W₀'s and 3.8 narrower than one measured band gap, though 0.3 above one edge of absorption."}, "notes": ["Coordinates of k are in the reciprocal axes of the conventional cell."], "values": {"band_gap_eV": 6.99, "gap_type": "indirect", "valence_top_at": "zone-boundary point k = (0.5, 0, 0)", "conduction_bottom_at": "zone-boundary point k = (0.5, 0.5, 0)", "least_direct_gap_eV": 7.05, "least_direct_gap_at": "zone-boundary point k = (0.5, 0, 0)", "band_gap_with_spin_orbit_eV": 6.99}, "structure": {"cell": {"a": 8.369, "b": 5.354, "c": 11.687, "beta": 124.03}, "sites": [["C", "4e", 0.0148, 0.0471, 0.3822], ["C", "4e", 0.0872, 0.1847, 0.6125], ["C", "4e", 0.1652, 0.1436, 0.5247], ["C", "4e", 0.3058, 0.1591, 0.0345], ["C", "4e", 0.454, 0.1368, 0.6035], ["H", "4e", 0.0147, 0.6592, 0.4324], ["H", "4e", 0.0912, 0.6959, 0.1736], ["H", "4e", 0.0823, 0.0066, 0.3269], ["H", "4e", 0.2042, 0.243, 0.7159], ["H", "4e", 0.2808, 0.0936, 0.9373], ["H", "4e", 0.3339, -0.0002, 0.1016], ["O", "4e", 0.3333, 0.5381, 0.0984], ["O", "4e", 0.3773, 0.6105, 0.8483]], "relaxed_in": "r²SCAN+rVV10", "starting_structure": "a measured one from the Crystallography Open Database"}, "ground_state": {"method": "r²SCAN+rVV10", "program": "dft", "energy_above_hull_meV_per_atom": 193, "band_gap_eV": 5.68, "magnetic_order": "none"}, "notes_on_the_results": {"notes": ["Spin–orbit coupling doesn't change the gap in r²SCAN on this structure, and so is taken not to change HSE06's.", "The remaining notes are on the crystal's structure and ground state.", "Its volume ends 7% smaller than in the measured structure from which it began. The calculation leaves out thermal and zero-point expansion."]}, "run_times": {"this_property": ["HSE06 single point with band energies (52 atoms, 18 k-points, bands at 6 k-points): 36 s on 16 vCPUs (Intel Xeon).", "r²SCAN single point, 2 runs (52 atoms): 4 s (24 k-points) and 15 s (96 k-points) on 16 vCPUs.", "r²SCAN single point with band energies, 2 runs (52 atoms, 24 k-points): 10 s (bands at 34 k-points) and 16 s (bands at 78 k-points) on 16 vCPUs (Intel Xeon).", "r²SCAN+SOC single point with band energies (52 atoms, 24 k-points, with a search for the band edges over many further k-points): 9 s on 16 vCPUs (AMD EPYC).", "Together these used 24 vCPU-minutes.", "Of these, the runs added for a study of the band edges with spin–orbit coupling (methods run: r²SCAN, r²SCAN+SOC) used 14 vCPU-minutes.", "A calculation may also rest on runs that weren't added for it."]}}